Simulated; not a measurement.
{"formula": "Ca2LaSnO", "space_group": "P4/mmm", "property": "plasma frequency and Fermi velocity", "method": {"name": "r²SCAN", "program": "The DFT code and BoltzTraP2 26.3.1", "known_error": "In our tests on 28 metals, its plasma frequencies missed the measured ones by 13% in the median and were mostly too high, most of all in the magnets Fe and FeSn, at 1.7 and 2.6 times the measured."}, "notes": ["BoltzTraP2 interpolated the bands from 168 irreducible k-points. The sums over the Fermi surface are at 300 K, without spin–orbit coupling. The plasma frequency is Drude's, unscreened. All electrons are taken to have one mean free path λ, which isn't calculated. Correlations that make electrons heavier are left out."], "values": {"plasma_frequency_eV": 3.07, "rms_fermi_velocity_1e5_m_per_s": 3.83, "resistivity_times_mean_free_path_1e-16_ohm_m2": 21.3, "lowest_plasma_frequency_eV": 3.02, "highest_plasma_frequency_eV": 3.17, "resistivity_times_mean_free_path_along_best_axis_1e-16_ohm_m2": 19.4, "resistivity_times_mean_free_path_along_worst_axis_1e-16_ohm_m2": 22.4}, "structure": {"cell": {"a": 4.868, "c": 5.016}, "sites": [["Ca", "2e", 0, 0.5, 0.5], ["La", "1a", 0, 0, 0], ["Sn", "1c", 0.5, 0.5, 0], ["O", "1b", 0, 0, 0.5]], "relaxed_in": "r²SCAN", "starting_structure": "a calculated one from the Alexandria database"}, "ground_state": {"method": "r²SCAN", "program": "dft", "energy_above_hull_meV_per_atom": 82, "magnetic_order": "none"}, "notes_on_the_results": {"notes": ["The plasma frequency is 3.02 eV in the ab plane and 3.17 along c, with a root mean square of 3.07. On their own k-mesh, these sums have 0.58 states per eV and atom at the Fermi level.", "The resistivity times λ is 22.4 × 10⁻¹⁶ Ω m² in the ab plane and 19.4 along c, with a harmonic mean of 21.3."]}, "run_times": {"this_property": ["r²SCAN single point with band energies, 3 runs (5 atoms, 360 k-points): from 9 s (bands at 70 k-points) to 13 s (bands at 168 k-points) on 4 vCPUs, summing to 34 s.", "BoltzTraP2, band interpolation and Boltzmann transport, 2 runs (5 atoms, 5 bands): 2 s (70 irreducible k-points) and 5 s (168 irreducible k-points) on 4 vCPUs (AMD EPYC).", "Together these used 2.7 vCPU-minutes."]}}